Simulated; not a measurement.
{"formula": "VSn2", "space_group": "I4/mcm", "property": "plasma frequency and Fermi velocity", "method": {"name": "r²SCAN", "program": "The DFT code and BoltzTraP2 26.3.1", "known_error": "In our tests on 28 metals, its plasma frequencies missed the measured ones by 13% in the median and were mostly too high, most of all in the magnets Fe and FeSn, at 1.7 and 2.6 times the measured."}, "notes": ["BoltzTraP2 interpolated the bands from 216 irreducible k-points. The sums over the Fermi surface are at 300 K, without spin–orbit coupling. The plasma frequency is Drude's, unscreened. All electrons are taken to have one mean free path λ, which isn't calculated. Correlations that make electrons heavier are left out.", "These are the figures of the magnetic order that is given, and can change much with that order.", "The remaining notes are on the crystal's structure and ground state.", "r²SCAN puts grey tin, the reference for Sn, about 0.1 eV per atom too far below white tin, the metal (against the real difference in Mehl et al., arXiv:2010.07168). So a metal's formation energy can be about 0.1 eV too high for each Sn atom, as our fit to measured intermetallics also finds, with a wide scatter. That changes its energy above the hull only where elemental Sn is a competing phase.", "r²SCAN can give a metal moments that are too large, or that the real one lacks, and can choose the wrong order.", "r²SCAN's large moments on V made several metals' volumes over 5% too large in our tests."], "structure": {"cell": {"a": 6.774, "c": 5.473}, "sites": [["V", "4a", 0, 0, 0.25], ["Sn", "8h", 0.1624, 0.6624, 0]], "relaxed_in": "r²SCAN", "starting_structure": "a calculated one from the Alexandria database"}, "values": {"plasma_frequency_eV": 3.15, "rms_fermi_velocity_1e5_m_per_s": 5.11, "resistivity_times_mean_free_path_1e-16_ohm_m2": 27.7}, "ground_state": {"method": "r²SCAN", "program": "dft", "energy_above_hull_meV_per_atom": 4, "magnetic_order": "antiferromagnetic"}, "notes_on_the_results": {"notes": ["On their own k-mesh, these sums have 0.30 states per eV and atom at the Fermi level.", "The resistivity times λ is 26.7 × 10⁻¹⁶ Ω m² in the ab plane and 29.8 along c, with a harmonic mean of 27.7."]}, "run_times": {"this_property": ["r²SCAN single point with band energies, 5 runs (12 atoms, 360 k-points, spin-polarised): from 13 s (bands at 42 k-points) to 40 s (bands at 320 k-points) on 16 vCPUs (AMD EPYC), summing to 2.1 min.", "BoltzTraP2, band interpolation and Boltzmann transport, 3 runs (12 atoms, 14 bands): from 5 s (42 irreducible k-points) to 6 s (216 irreducible k-points) on 4 vCPUs (Intel Xeon), summing to 17 s.", "Together these used 35 vCPU-minutes."]}}